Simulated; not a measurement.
{"formula": "BaAgP3O9", "space_group": "P2_12_12_1", "property": "point defect", "of": {"defect": "Tb on Ag's site"}, "method": {"name": "r²SCAN supercell at one k-point, searched from several starting structures in PBEsol, corrected for its size, and set against HSE06's band edges, with the 4f electrons of Tb held in the core, as many as Tb³⁺ has", "program": "VASP 6.6.1, with our DFT code for the band edges and the permittivity, and pydefect 0.10.1 for the correction", "known_error": "This sort of defect wasn't checked systematically, but donors' levels deeper than 0.1 eV were 0.4 eV from measured ones on average, and anion vacancies' 0.6 eV; any level at which the 4f shell of Tb gains or loses an electron is missing, and so is any charge that needs one; formation energies were 0.5 eV off for Schottky and Frenkel pairs, nearly all in halides, and a like calculation of neutral oxygen vacancies was 0.8 eV off."}, "notes": ["Charges from +2 to 0 were calculated, in a supercell of 112 atoms whose images lie 11.8 Å apart. There, at one mean-value k-point, away from Γ, VASP relaxed ten defect structures with PBEsol, and then, with r²SCAN, the best at each charge that the defect held. A relaxation stops, often at its first step in the second functional, once it is predicted to gain under 4 meV more in the first or 8 meV in the second, and that gain is counted. One that runs out of steps may have up to 50 meV left. The size correction (after Kumagai and Oba) uses a static permittivity of 6.3 to 7.2 by axis.", "The competing phases have Tb only as trivalent, so a real phase with another valence could raise the defect's least cost.", "The remaining notes are on the crystal's structure and ground state.", "r²SCAN puts Cu's and Ag's filled d levels too high, so such a compound's gap is typically 0.8 to 1.5 eV too narrow, and can close."], "caution": "Some of these results are doubtful; see the notes after them.", "structure": {"cell": {"a": 5.91, "b": 11.113, "c": 12.358}, "sites": [["Ag", "4a", 0.1029, 0.0166, 0.3665], ["Ba", "4a", 0.0958, 0.3904, 0.4187], ["P", "4a", 0.0896, 0.2956, 0.6854], ["P", "4a", 0.1055, 0.6537, 0.6432], ["P", "4a", 0.1113, 0.9138, 0.6317], ["O", "4a", -0.0075, 0.0627, 0.9308], ["O", "4a", 0.0139, 1.001, 0.5526], ["O", "4a", 0.0837, 0.1797, 0.763], ["O", "4a", 0.0766, 0.4021, 0.7732], ["O", "4a", 0.1062, 0.7815, 0.5806], ["O", "4a", 0.1154, 0.7979, 0.886], ["O", "4a", 0.1633, 0.0587, 0.1796], ["O", "4a", 0.1733, 0.3673, 0.1978], ["O", "4a", 0.1886, 0.6994, 0.1287]], "relaxed_in": "r²SCAN", "starting_structure": "a measured one from the Crystallography Open Database"}, "values": {"host_band_gap_eV": 5.13, "stable_charges": [2, 1], "further_charges_may_be_stable": true, "transition_levels": [{"charges": "+2/+1", "above_valence_band_eV": null, "below_conduction_band_eV": null}], "formation_energy_with_fermi_level_at_valence_band_top_eV": {"+2": -1.15, "+1": null}, "formation_energy_with_fermi_level_in_mid_gap_eV": 3.98, "growth_for_these_energies": {"favours_the_defect": "most", "chemical_potentials_from_elements_at_0_K_eV": {"Tb": -9.86, "Ag": 0.0}, "in_equilibrium_with": ["elemental Ag", "solid BaP₂O₆ from the Materials Project", "solid TbP₃O₉ (structure by analogy)"]}, "unpaired_electrons_outside_4f_shells": {"+2": 0, "+1": 1}}, "ground_state": {"method": "r²SCAN", "program": "our DFT code", "energy_above_hull_meV_per_atom": 0, "magnetic_order": "none"}, "notes_on_the_results": {"notes": ["Aligned by the mean electrostatic potential, HSE06's valence-band top lies 1.03 eV below r²SCAN's, and its conduction-band bottom 0.46 eV above r²SCAN's, whose gap is 3.65 eV with the supercell's settings. Unless it is said below, a deep level stays put while those edges move, so its depth changes by that edge's shift.", "It isn't known whether the defect can turn negative.", "At a charge of +2, it has 6 O at 2.26 to 2.34 Å, where Ag had 6 O at 2.36 to 2.67 Å. At a charge of +1 the defect has the localised electron. 31% of its orbital is on one P, with 48% in all on three O nearby. The P's 4 bonds to O, of 1.48 to 1.62 Å, lengthen by between 0.05 and 0.23 Å. The P moves 0.25 Å relative to those neighbours.", "The following capture's numbers are only for information, and aren't settled, since the energy of one of its two charges isn't. At a charge of +1 the defect can capture a hole from the valence-band top, which frees 3.59 eV. The atoms then move, by 5.4 amu^½ Å in mass-weighted distance, and give 2.97 eV to phonons, so the emission peaks at 0.62 eV. Of that relaxation, 0.33 eV is the correction for the cell's size, mostly for the ions' polarisation beyond it. The motion and its forces are only those within the cell. By the forces that set off that motion, the phonons' mean energy is 64 meV, and so the Huang–Rhys factor is 47. That makes the band 1.02 eV wide at half its height in the cold, and 1.12 eV at 300 K. The two states' parabolas cross 0.03 eV up, which is the classical barrier to capture without light. Any error in HSE06's gap passes into these energies.", "The 4f electrons of Tb are held in the core, so any band edge, level or trapping that they would bring is left out. Not every starting structure settled in the search for a distortion that traps an electron at a charge of +2, so a lower state at a charge of +1 may have been missed.", "These further numbers aren't settled. At a charge of +1 the search for a trapped electron found one that is bound by 1.74 eV, but its level reached the gap's other edge, where this method can't follow it. The distortion that traps the electron costs 3.04 eV, so that its light would peak at 0.35 eV.", "At a charge of +1 the electron is loosely trapped. In our tests such ones came out up to 1.1 eV deeper than in HSE06, so that charge's energy and levels aren't settled. Whether a charge more negative than +1 is stable isn't known, since that turns on an energy that this method can't give.", "These numbers aren't settled, and are only for information. With the Fermi level at the valence-band top, the formation energy came out at 2.44 eV at a charge of +1 and 7.41 eV or less at 0. A bound isn't a run's energy, but that of the next charge with a weakly bound carrier added. A localised carrier's energy is from an orbital of the distorted cell without it, and moves with its band edge from r²SCAN to HSE06. Counted from the valence-band top, the runs put the level (+2/+1) at 3.59 eV.", "O₂ is taken as no richer than at 1000 K and 1 bar, and all else is at 0 K. With the Fermi level less than 0.57 eV above the valence-band top its energy is below zero, so it would form until it had pushed the Fermi level back.", "Only the nearest neighbours are listed, so longer bonds may be left out. HSE06 often makes so wide a gap too narrow, by a few tenths of an eV or, in the widest, by over 2 eV, so levels may lie further from one edge or both than is given, and one just inside the true gap may be missed. The edges' error also passes into the formation energies of charged states, and of those with a shallow or localised carrier."]}, "run_times": {"this_property": ["Our DFT code, r²SCAN single point (56 atoms, 12 k-points): 60 s on 4 vCPUs (AMD EPYC).", "Our DFT code, HSE06 single point with band energies (56 atoms, 8 k-points, bands at 1 k-point): 4.8 min on 32 vCPUs (AMD EPYC).", "Our DFT code, r²SCAN single point with band energies (56 atoms, 45 k-points, bands at 4 k-points): 41 s on 16 vCPUs (AMD EPYC).", "Our DFT code, r²SCAN DFPT Γ-point phonons, permittivity and Born charges with their ground state (56 atoms, 12 k-points, further k-points of its own for the field's response): 6.8 min on 16 vCPUs (AMD EPYC).", "pydefect, finite-size charge corrections, 16 runs: 2 to 10 s each on 4 vCPUs, summing to 64 s.", "Its runs, timed or not, include those on the perfect crystal, and any on an element, but not those behind its hull of competing phases."]}}